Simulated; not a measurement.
{"formula": "Fe2Pd8Bi", "space_group": "C2/m", "property": "magnetic moments under pressure", "method": {"name": "r²SCAN, from cells of slightly less and more volume with the shape and atoms relaxed, at 0 K", "program": "dft", "known_error": "In our tests of r²SCAN on three strongly magnetic metals, the net moment's fall with pressure was within 12% of the measured one in two of them, but three times too small in YFe₂, and in 29 crystals whose d ln m/d ln V was 1 or more, another meta-GGA found no magnetic order in half, and typically differed by a factor of two in the rest."}, "notes": ["The values leave out spin–orbit coupling.", "The remaining notes are on the crystal's structure and ground state.", "r²SCAN puts the magnetic metals Cr, Fe and Co too low in energy beside many of their compounds, so one that has been made can seem unstable, most of all where that element is among its competing phases.", "r²SCAN can give a metal moments that are too large, or that the real one lacks, and can choose the wrong order."], "values": {"log_moment_slope_with_log_volume": 0.26, "hydrostatic_bulk_modulus_GPa": 155}, "structure": {"cell": {"a": 13.991, "b": 4.032, "c": 6.29, "beta": 106.64}, "sites": [["Fe", "4i", 0.2786, 0, 0.347], ["Pd", "4i", 0.1027, 0, 0.4729], ["Pd", "4i", 0.1831, 0, 0.924], ["Pd", "4i", 0.3437, 0, 0.7735], ["Pd", "4i", 0.4543, 0, 0.274], ["Bi", "2a", 0, 0, 0]], "relaxed_in": "r²SCAN", "starting_structure": "a calculated one from the Alexandria database"}, "ground_state": {"method": "r²SCAN", "program": "dft", "energy_above_hull_meV_per_atom": 20, "magnetic_order": "ferromagnetic"}, "notes_on_the_results": {"notes": ["With 2% less and more volume (steps of 0.02 in ln V), and the shape and atoms relaxed, in the same magnetic order, the pressure changes by +3.28 and −2.93 GPa, which is a bulk modulus of 155 GPa. Each 1% of volume changes a by 0.32%, b by 0.32% and c by 0.37%, and the angles too.", "The integral of the spin density's size, which is 0.84 μB per atom, changes by −0.54% when squeezed and by +0.50% when stretched, so d ln m/d ln V is 0.26. The net moment changes by −0.048 and +0.044 μB per formula unit."]}, "run_times": {"this_property": ["r²SCAN relaxation in a fixed cell, 9 runs (11 atoms, 576 k-points, spin-polarised): from 45 s (2 steps) to 2.9 min (3 steps) on 16 vCPUs, summing to 15 min."]}}